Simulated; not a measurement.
{"formula": "Ag2HgGeTeS3", "space_group": "Cm", "property": "electronic permittivity and Born charges", "method": {"name": "HSE06 perturbation theory, with the ions held, on the structure from r²SCAN+rVV10", "program": "dft", "known_error": "In our tests of HSE06 on 19 crystals without moments, the electronic permittivity was typically 2% from the measured one, and at worst 35% too low."}, "notes": ["The structure's stability wasn't tested in HSE06.", "The values leave out spin–orbit coupling.", "The remaining notes are on the crystal's structure and ground state.", "r²SCAN+rVV10 puts Cu's and Ag's filled d levels too high, so such a compound's gap is typically 0.6 to 1.1 eV too narrow, and can close."], "caution": "Some of these results are doubtful; see the notes after them.", "values": {"electronic_permittivity": null, "refractive_index": null, "principal_refractive_indices": null, "birefringence": null, "reflectance_below_the_gap": null, "electronic_polarisability_Å3_per_formula_unit": null, "electronic_permittivity_tensor": null, "born_charges_e": null}, "structure": {"cell": {"a": 8.299, "b": 7.956, "c": 7.139, "beta": 124.1}, "sites": [["Ag", "4b", 0, 0.1998, 0], ["Hg", "2a", 0.4423, 0, 0.477], ["Ge", "2a", 0.9406, 0, 0.4612], ["Te", "2a", 0.3139, 0, 0.7557], ["S", "2a", 0.8216, 0, 0.6726], ["S", "4b", 0.3535, 0.2756, 0.2332]], "relaxed_in": "r²SCAN+rVV10", "starting_structure": "a calculated one from the Open Quantum Materials Database"}, "ground_state": {"method": "r²SCAN+rVV10", "program": "dft", "energy_above_hull_meV_per_atom": 41, "magnetic_order": "none"}, "notes_on_the_results": {"notes": ["The numbers that follow are only as calculated, and are too unsure to count as results. The response to a field didn't converge with the k-points of our usual mesh, and no finer one was run.", "Electronic permittivity ε∞, with the ions held: 7.01 along b, and from 7.16 to 7.58 in the plane of a and c, with a mean of 7.25. Well below the gap and above the vibrations, the mean gives a refractive index of 2.692, and the birefringence is 0.107.", "Born charges in e, as means over directions: Ag +1.13 (principal values +0.98, +1.13 and +1.28), Hg +2.67 (principal values +1.93, +3.03 and +3.06), Ge +2.89, Te −1.25 (principal values −1.90, −1.24 and −0.62), S1 −2.12 (principal values −3.43, −1.69 and −1.23), S2 −2.22 (principal values −3.20, −1.95 and −1.53).", "Where the gap without exact exchange is narrow or closed, as it is here, HSE06's electronic permittivity can be far off."]}, "run_times": {"this_property": ["HSE06 single point (8 atoms, 45 k-points): 24 s on 16 vCPUs (AMD EPYC).", "HSE06 DFPT permittivity and Born charges with their ground state (8 atoms, 45 k-points): 20 min on 16 vCPUs (AMD EPYC).", "Together these used 5.4 vCPU-hours."]}}